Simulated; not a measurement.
{"formula": "Sr2AuF6", "space_group": "Cmce", "property": "relaxed structure and formation energy", "method": {"name": "r²SCAN", "program": "dft", "known_error": "On oxides and halides in our tests, it missed measured formation enthalpies by 0.07 eV per atom and volumes by 1% on average. Its competing phases and elements may have used one too. Put on one zero, their energies agreed within 0.13 meV per atom in nine of ten, but about one magnetic run in fifty ended in another state."}, "notes": ["A learned potential took the relaxation's first steps, and DFT finished it. No distortion of lower symmetry was looked for, except any that an order of spins or orbitals brings, so the crystal may be unstable against one.", "The values with spin–orbit coupling rest on a further run, with no atom moved and the spins started along c. All the others leave it out.", "The hull is built from a list of measured and predicted phases of these elements, in the same method. Most of those were relaxed by a learned potential and then loosely by DFT, which in a few left the potential's cell as it was.", "In our tests the cohesive energies of 22 transition metals missed by 0.4 eV per atom on average, and a compound carries its elements' errors in proportion.", "A label such as F1 counts that element's sites, in the structure's order.", "The formation energy is relative to fcc Sr (ferromagnetic in r²SCAN, unlike the real metal; the moments lower that metal by about 8 meV per Sr atom), fcc Au and F₂ molecules.", "Our list of phases has no other structure of this formula, so none was compared.", "With spin–orbit coupling a gap in r²SCAN is usually too narrow, so it needn't be nearer the real one than the gap without.", "r²SCAN can choose the wrong magnetic order, or give one to a crystal that really has none."], "caution": "Some of these results are doubtful; see the notes after them.", "values": {"formation_energy_eV_per_atom": -3.165, "energy_above_hull_meV_per_atom": 40, "cohesive_energy_eV_per_atom": 4.53, "band_gap_eV": 1.51, "gap_is_direct": false, "least_direct_gap_eV": 1.56, "density_g_per_cm3": 5.6, "volume_Å3_per_atom": 16.0, "magnetic_order": "antiferromagnetic", "kind_of_order_is_decided_in_this_method": false, "net_moment_μB_per_formula_unit": 0.0, "formation_energy_with_spin_orbit_eV_per_atom": -3.166, "band_gap_with_spin_orbit_eV": 1.37, "dimensions_of_bonding": 3, "is_polar": false, "nearest_neighbours_Å": {"Au–F": 2.11, "Sr–F": 2.48}, "neighbours": {"Sr": "8 F (2 at 2.48, 4 at 2.51 and 2 at 2.53 Å)", "Au": "4 F at 2.11 Å [AuF₄ square]", "F1": "4 Sr (2 at 2.48 and 2 at 2.53 Å)", "F2": "1 Au at 2.11 Å and 2 Sr at 2.51 Å"}, "lowest_mixture_of_other_formulas": [{"formula": "SrF2", "space_group": "Fm-3m", "share_of_atoms": 0.556, "formation_energy_eV_per_atom": -4.24, "structure_is_from": "the Materials Project"}, {"formula": "SrAu2F8", "space_group": "I-4", "share_of_atoms": 0.407, "formation_energy_eV_per_atom": -2.085, "structure_is_by_analogy": true}, {"formula": "Au", "share_of_atoms": 0.037}], "energy_above_that_mixture_meV_per_atom": 40}, "structure": {"cell": {"a": 17.126, "b": 5.802, "c": 5.798}, "sites": [["Sr", "8d", 0.3337, 0, 0], ["Au", "4a", 0, 0, 0], ["F", "8e", 0.25, 0.2428, 0.25], ["F", "16g", 0.0887, 0.1785, 0.821]], "relaxed_in": "r²SCAN", "before_relaxation": {"source": "a guess, made by putting other elements into another crystal's structure, and relaxing or resizing it with learned potentials", "space_group": "Cmce", "cell": {"a": 16.985, "b": 5.823, "c": 5.817}, "sites": [["Sr", "8d", 0.3336, 0, 0], ["Au", "4a", 0, 0, 0], ["F", "8e", 0.25, 0.2444, 0.25], ["F", "16g", 0.0884, 0.1817, 0.818]]}}, "notes_on_the_results": {"notes": ["The lowest orders that were compared lie within 1 meV per magnetic atom of each other, so in this method the crystal would order only below about 10 K, if at all, unless other pairs of spins couple more strongly.", "Through its 8 F, Sr shares edges with 8 Sr, and corners with 4 Au. Through its 4 F, Au shares corners with 8 Sr.", "The relaxed crystal is itself among the listed phases, one built by analogy with a form of Sr₂CuF₆.", "The magnetic order is undecided, since the lowest states are too close to rank with confidence.", "The band gap is indirect, from the zone-boundary point k = (1, 0, 0) to the zone-boundary point k = (0.5, 0.5, 0.5). The least direct gap lies at a point near k = (0.9, 0.25, 0.26). Here k is in the reciprocal axes of the conventional cell.", "Without a U, the gap in r²SCAN of a compound with moments on an open d shell can be several times too narrow."]}, "run_times": {"relaxation_and_ground_state": ["The learned potential PET-MAD, first guess at the structure, which DFT may not use (18 atoms): 19 s on 4 vCPUs (AMD EPYC).", "r²SCAN single point, 11 runs: from 7 s (18 atoms, 24 k-points, light settings) to 37 s (36 atoms, 12 k-points, spin-polarised, light settings) on 4 vCPUs (AMD EPYC), summing to 3.0 min.", "r²SCAN single point, 4 runs (spin-polarised): from 11 s (36 atoms, 18 k-points, light settings) to 19 s (18 atoms, 160 k-points) on 16 vCPUs (AMD EPYC), summing to 63 s.", "r²SCAN relaxation (18 atoms, 36 k-points, spin-polarised, 5 steps): 13 s on 16 vCPUs (AMD EPYC).", "r²SCAN single point with band energies, 3 runs (18 atoms, spin-polarised): from 15 s (24 k-points, bands at 13 k-points) to 32 s (160 k-points, bands at 93 k-points) on 16 vCPUs (AMD EPYC), summing to 71 s.", "r²SCAN+SOC single point with band energies, 2 runs (18 atoms, 24 k-points): 64 s (bands at 13 k-points) and 4.7 min (with a search for the band edges over many further k-points) on 16 vCPUs (AMD EPYC).", "Together these used 2.4 vCPU-hours."]}}